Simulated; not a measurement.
{"formula": "TlAgNpSe3", "space_group": "Cmcm", "property": "band gap", "method": {"name": "HSE06, without phonons or spin–orbit coupling", "program": "dft", "known_error": "We have no test on such magnets, and in our tests on four magnetic dioxides of actinides HSE06 missed the measured gap by 0.3 eV on average."}, "notes": ["Whether the gap is direct is judged in the zone of the magnetic cell, which is twice as large as the crystal's primitive cell and folds its bands.", "HSE06 with spin–orbit coupling isn't set up here for magnets.", "Spin–orbit coupling, which is left out, splits a partly filled f shell, and may change this gap markedly.", "The remaining notes are on the crystal's structure and ground state.", "A partly filled 5f shell has several states in r²SCAN, and a calculation can end in one that is up to 0.1 eV per atom above the lowest, with another gap and another ranking of the magnetic orders.", "The ground state's moments on neptunium are the spins alone, without the orbital moments that spin–orbit coupling brings. The real moments on neptunium, and their order, may be quite different, or they may vanish.", "r²SCAN puts the filled 5f levels of neptunium too high and the empty ones too low, so the real gap may be much wider than r²SCAN's.", "r²SCAN+rVV10 can choose the wrong magnetic order, or give one to a crystal that really has none."], "values": {"band_gap_eV": 1.52, "gap_type": "indirect", "least_direct_gap_eV": 1.71, "band_gap_with_spin_orbit_eV": null}, "structure": {"cell": {"a": 4.193, "b": 14.029, "c": 10.833}, "sites": [["Tl", "4c", 0, 0.2548, 0.25], ["Ag", "4c", 0, 0.5495, 0.25], ["Np", "4a", 0, 0, 0], ["Se", "4c", 0, 0.9323, 0.25], ["Se", "8f", 0, 0.3652, 0.5384]], "relaxed_in": "r²SCAN+rVV10", "starting_structure": "a calculated one from the Open Quantum Materials Database"}, "ground_state": {"method": "r²SCAN+rVV10", "program": "dft", "energy_above_hull_meV_per_atom": 0, "band_gap_eV": 0.91, "band_gap_with_spin_orbit_eV": 0.86, "magnetic_order": "antiferromagnetic"}, "run_times": {"this_property": ["HSE06 single point with band energies (24 atoms, 15 k-points, bands at 7 k-points, spin-polarised): 19 min on 32 vCPUs (Intel Xeon).", "PBEsol+U single point (24 atoms, 6 k-points, spin-polarised): 12 min on 4 vCPUs (Intel Xeon).", "PBEsol+U single point (24 atoms, 6 k-points, spin-polarised): 4.2 min on 16 vCPUs (Intel Xeon).", "PBEsol+U search for the lowest filling of the orbitals (24 atoms, 6 k-points, spin-polarised, light settings): 14 min on 16 vCPUs (Intel Xeon).", "PBEsol+U single point, with its SCF unconverged, 2 runs (24 atoms, 6 k-points, spin-polarised): 8.6 to 11 min each on 4 vCPUs (Intel Xeon).", "HSE06 single point with band energies, with its SCF unconverged, 2 runs (24 atoms, 15 k-points, bands at 7 k-points, spin-polarised): 5.9 to 7.3 min each on 32 vCPUs (Intel Xeon).", "Together these used 24 vCPU-hours."]}}